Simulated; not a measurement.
{"material": "amorphous SiO₂/largely crystalline HfO₂ with an oxide layer of 50% Li and 50% U", "family": "dipole layers between amorphous silica and largely crystalline hafnia", "design": {"dopant": "Li", "codopant": "U", "share": 50}, "added_cations_1e14_per_cm2": {"Li": 3.63, "U": 3.63}, "method": "Learned potentials made this structure. NEP89 quenched the two films, and PET-MAD relaxed them, and then, with every mass set to 25 u, melted the middle of the stack at 5000 K, held it at 3200 K for 4.5 ps, cooled it to 1400 K in 9 ps and then to 100 K, and relaxed it. r²SCAN at 500 eV (PAW, Γ point, dipole correction) then relaxed it for up to 12 steps, towards 0.12 eV/Å. Atoms tagged 0 stayed where the potentials put them, and those tagged 2 moved as one body. The undoped stacks' and crystalline oxides' values were calculated beforehand in the DFT code, with the same PAW files. A threshold shift is the vacuum step of a blank, which is the same stack with a layer of HfO₂, less this stack's.", "check_against_measurements": "This method missed its check: for six elements, differences between mean shifts were 0.32 V off, where 0.25 was allowed and predicting no change gives 0.44. That supports a large change's direction, and not its size. The other quantities are unchecked. No measured shift was compared for Li. No measured shift was compared for U.", "limits": "There is no silicon channel, gate metal or fixed charge, and the layer was put at the interface by hand. The potentials have no explicit long-range electrostatics. PET-MAD's energies favour large dipoles more than r²SCAN's do, so it probably exaggerates differences between layers. The slab's free faces can set its gap. The melt's height is fixed by an assumed volume for each oxide, which the added thickness mostly repeats.", "note": "This is one small glass. Its step scatters from glass to glass by 0.6 to 1.2 V, depending on the layer, so only the mean of many is a prediction. A state's shares are as the DFT code divides it among the atoms, and another division would give other shares.", "zero_of_the_shifts": "The blank only adds HfO₂ to HfO₂, which should shift nothing, yet its vacuum step lies 0.26 ± 0.05 V from that of the stack with no layer, for an unknown cause. So the zero of these shifts is unsure by about that much, and those from the blank were mostly more negative than the measured ones.", "threshold_shift_of_all_cells_V": {"mean": -0.603, "standard_error": 0.077, "cells": 122, "mean_from_the_stack_with_no_layer": -0.338}, "r2SCAN": {"vacuum_step_hafnia_less_silica_eV": -2.155, "slab_gap_eV": 0.746, "highest_filled_state_shares": {"Si": 0.05, "O": 0.91, "Hf": 0.0, "U": 0.0, "Li": 0.04}, "lowest_empty_state_shares": {"Si": 0.0, "O": 0.11, "Hf": 0.0, "U": 0.89, "Li": 0.0}, "threshold_shift_V": 0.314, "largest_force_left_eV_per_angstrom": 0.119, "dopants": {"Li": {"effective_coordination_number": 3.02, "oxygen_bond_angstrom": 1.969, "share_of_its_oxygens_on_Si": 0.5, "share_of_its_oxygens_on_Hf": 0.5}, "U": {"effective_coordination_number": 3.65, "oxygen_bond_angstrom": 1.966, "share_of_its_oxygens_on_Si": 0.35, "share_of_its_oxygens_on_Hf": 0.47}}, "Si_O_Si_bridges": 41, "oxygens_on_one_Si": 14, "O_O_bonds": 0}, "structure_from_the_learned_potentials": {"cell_angstrom": [10.5, 10.5, 29.0], "elements": "Si O O O O Si Si O O O Si O Si O O Si Si O Si Si O O O O O O O Si O O Si O O O O O O O Si O Si Si O O Si O Si O O O O Si O O O O Si O O O Si O O Si O O Si O O Si Si Si O O O O Hf O O Hf Hf O O O O O Hf O O O O O Hf O O O Hf O O O O O O Hf O O Hf Hf Hf O O O O O Hf O O Hf Hf Hf O O Hf O O Hf O O O O Hf Hf O O Hf O Hf O Hf Hf O Hf Hf O U O O Li O U O O O O O O O O Li O U O Li O Li U", "tags": "1111101001001000110101010100110100111100100110101001001000011110010110111121112112111211121211222122111121221212211111122222212121221122221222221111111111111111111111", "positions_angstrom": [[2.454, 6.213, 15.493], [6.514, 7.469, 13.963], [1.914, 5.008, 14.451], [9.714, 5.384, 15.234], [9.301, 8.172, 18.524], [1.683, 9.349, 5.92], [9.2, 6.829, 9.594], [3.358, 4.165, 8.515], [4.925, 0.256, 5.677], [8.69, 8.189, 10.249], [9.61, 0.079, 6.104], [5.833, 0.377, 8.144], [3.313, 1.92, 11.597], [0.012, 7.313, 8.796], [5.95, 8.423, 5.348], [5.747, 9.278, 8.414], [8.541, 2.05, 9.996], [2.193, 0.718, 11.914], [7.364, 8.308, 6.192], [5.529, 0.242, 15.078], [2.105, 6.207, 7.763], [0.56, 4.447, 12.381], [8.967, 1.576, 5.926], [2.772, 6.083, 12.295], [4.511, 8.769, 7.469], [5.58, 9.224, 9.966], [7.072, 8.589, 7.775], [4.584, 9.181, 5.874], [8.656, 0.432, 10.312], [2.265, 8.559, 11.419], [1.116, 0.447, 8.225], [4.802, 1.525, 12.065], [8.209, 4.13, 6.616], [3.106, 8.949, 5.197], [8.593, 3.447, 13.429], [5.855, 4.084, 12.545], [8.17, 3.743, 16.209], [5.5, 9.894, 13.687], [8.014, 2.541, 6.848], [8.266, 6.064, 8.516], [8.626, 5.318, 16.443], [0.682, 6.831, 7.391], [0.907, 7.991, 6.313], [1.229, 10.306, 9.687], [6.043, 8.568, 12.875], [1.533, 2.036, 8.21], [8.738, 9.531, 11.133], [8.243, 2.182, 8.42], [1.381, 4.852, 9.944], [2.145, 10.183, 7.232], [6.48, 2.259, 6.44], [1.392, 9.935, 11.246], [10.131, 0.107, 7.661], [10.202, 5.732, 6.735], [1.314, 7.217, 16.108], [7.892, 6.78, 6.023], [8.597, 5.654, 6.967], [3.987, 2.076, 7.25], [8.492, 9.428, 5.784], [9.525, 5.714, 10.739], [2.135, 4.708, 12.841], [3.499, 6.588, 9.961], [9.848, 3.024, 10.387], [5.31, 1.259, 6.881], [0.48, 10.253, 5.226], [2.882, 3.351, 12.313], [3.064, 2.584, 8.448], [3.438, 2.015, 9.95], [4.785, 7.882, 12.059], [2.675, 5.5, 9.083], [3.387, 7.34, 11.438], [0.054, 4.446, 10.805], [7.468, 9.178, 12.155], [0.545, 2.256, 19.656], [2.046, 9.114, 21.99], [0.238, 10.321, 20.151], [7.433, 8.905, 17.628], [0.842, 10.163, 15.411], [9.044, 9.114, 21.988], [9.989, 3.374, 14.788], [2.251, 6.285, 19.666], [3.796, 8.787, 23.802], [3.984, 7.348, 19.471], [1.97, 4.596, 18.482], [3.776, 10.318, 20.189], [2.041, 1.141, 21.788], [0.086, 3.774, 18.48], [0.39, 2.914, 16.698], [5.913, 2.29, 18.052], [5.545, 3.862, 21.988], [9.328, 5.384, 17.934], [9.046, 3.866, 21.992], [5.594, 6.114, 19.586], [5.479, 5.109, 17.893], [3.794, 1.095, 23.742], [0.294, 6.347, 23.753], [3.796, 10.226, 22.272], [7.26, 2.537, 10.807], [7.295, 6.346, 23.748], [2.046, 3.865, 21.987], [8.338, 0.283, 17.947], [0.155, 5.368, 20.119], [3.123, 2.628, 16.472], [5.411, 1.011, 19.54], [0.298, 3.536, 23.802], [9.18, 8.995, 16.296], [5.545, 7.641, 23.378], [0.294, 10.228, 22.273], [7.497, 1.922, 16.924], [7.294, 3.536, 23.803], [5.524, 8.003, 16.727], [0.294, 8.789, 23.801], [9.043, 1.142, 21.791], [3.537, 2.148, 19.156], [3.85, 3.894, 18.011], [5.692, 9.936, 18.403], [8.732, 2.679, 18.578], [9.133, 1.034, 19.67], [8.892, 6.528, 19.644], [9.044, 7.642, 23.379], [9.046, 6.393, 21.794], [3.796, 6.345, 23.75], [5.544, 2.39, 23.378], [5.542, 1.141, 21.792], [0.294, 1.095, 23.744], [2.026, 0.829, 19.649], [7.293, 8.787, 23.802], [3.926, 4.877, 20.086], [5.543, 6.389, 21.795], [4.042, 0.124, 15.744], [9.045, 2.39, 23.378], [2.044, 7.643, 23.382], [7.834, 0.964, 13.124], [1.349, 7.751, 18.809], [0.295, 4.98, 22.279], [5.546, 9.112, 21.986], [3.796, 4.979, 22.277], [7.296, 1.094, 23.749], [0.522, 8.645, 17.273], [7.296, 4.977, 22.276], [2.044, 6.393, 21.797], [2.045, 2.39, 23.374], [7.296, 10.228, 22.275], [3.795, 3.536, 23.802], [5.483, 6.407, 15.677], [5.689, 4.776, 14.968], [3.371, 5.448, 16.608], [9.156, 6.485, 13.752], [7.284, 0.355, 20.261], [9.041, 10.065, 14.527], [6.876, 10.182, 15.915], [9.066, 1.354, 15.36], [7.394, 5.23, 20.18], [6.977, 7.611, 19.234], [6.06, 1.811, 15.069], [9.353, 8.398, 13.862], [1.741, 10.449, 17.784], [7.601, 6.542, 16.464], [4.96, 8.829, 19.813], [10.307, 9.722, 11.809], [1.971, 1.222, 15.877], [3.619, 7.09, 14.788], [4.284, 9.389, 17.199], [1.085, 2.168, 14.313], [5.489, 0.537, 10.393], [6.723, 2.557, 12.887]]}, "structure_after_r2SCAN": {"cell_angstrom": [10.5, 10.5, 29.0], "elements": "Si O O O O Si Si O O O Si O Si O O Si Si O Si Si O O O O O O O Si O O Si O O O O O O O Si O Si Si O O Si O Si O O O O Si O O O O Si O O O Si O O Si O O Si O O Si Si Si O O O O Hf O O Hf Hf O O O O O Hf O O O O O Hf O O O Hf O O O O O O Hf O O Hf Hf Hf O O O O O Hf O O Hf Hf Hf O O Hf O O Hf O O O O Hf Hf O O Hf O Hf O Hf Hf O Hf Hf O U O O Li O U O O O O O O O O Li O U O Li O Li U", "tags": "1111101001001000110101010100110100111100100110101001001000011110010110111121112112111211121211222122111121221212211111122222212121221122221222221111111111111111111111", "positions_angstrom": [[2.466, 6.071, 15.431], [6.593, 7.3, 13.815], [1.9, 4.874, 14.41], [9.686, 5.324, 15.091], [9.299, 7.999, 18.407], [1.683, 9.349, 5.92], [9.214, 6.797, 9.59], [3.358, 4.165, 8.515], [4.925, 0.256, 5.677], [8.703, 8.151, 10.243], [9.61, 0.079, 6.104], [5.833, 0.377, 8.144], [3.324, 1.88, 11.572], [0.012, 7.313, 8.796], [5.95, 8.423, 5.348], [5.747, 9.278, 8.414], [8.55, 1.996, 9.976], [2.203, 0.689, 11.901], [7.364, 8.308, 6.192], [5.56, 0.099, 15.009], [2.105, 6.207, 7.763], [0.545, 4.328, 12.362], [8.967, 1.576, 5.926], [2.694, 6.049, 12.27], [4.511, 8.769, 7.469], [5.585, 9.227, 9.968], [7.072, 8.589, 7.775], [4.584, 9.181, 5.874], [8.696, 0.383, 10.266], [2.249, 8.535, 11.42], [1.116, 0.447, 8.225], [4.799, 1.473, 12.09], [8.209, 4.13, 6.616], [3.106, 8.949, 5.197], [8.562, 3.366, 13.35], [5.866, 4.016, 12.416], [8.201, 3.631, 16.112], [5.511, 9.743, 13.634], [8.014, 2.541, 6.848], [8.266, 6.064, 8.516], [8.659, 5.192, 16.338], [0.682, 6.831, 7.391], [0.907, 7.991, 6.313], [1.218, 10.293, 9.686], [6.066, 8.453, 12.784], [1.533, 2.036, 8.21], [8.743, 9.498, 11.099], [8.243, 2.182, 8.42], [1.378, 4.825, 9.94], [2.145, 10.183, 7.232], [6.48, 2.259, 6.44], [1.388, 9.916, 11.238], [10.131, 0.107, 7.661], [10.202, 5.732, 6.735], [1.359, 7.086, 16.062], [7.892, 6.78, 6.023], [8.597, 5.654, 6.967], [3.987, 2.076, 7.25], [8.492, 9.428, 5.784], [9.531, 5.671, 10.726], [2.117, 4.642, 12.789], [3.497, 6.572, 9.962], [9.836, 2.981, 10.374], [5.31, 1.259, 6.881], [0.48, 10.253, 5.226], [2.911, 3.319, 12.268], [3.064, 2.584, 8.448], [3.469, 1.988, 9.936], [4.774, 7.782, 12.027], [2.675, 5.5, 9.083], [3.352, 7.302, 11.431], [0.045, 4.4, 10.78], [7.457, 9.115, 12.092], [0.593, 2.035, 19.497], [2.086, 8.869, 21.854], [0.272, 10.091, 20.009], [7.474, 8.719, 17.489], [0.955, 10.122, 15.114], [9.084, 8.869, 21.852], [10.042, 3.344, 14.626], [2.289, 6.045, 19.539], [3.836, 8.543, 23.667], [4.009, 7.111, 19.352], [2.019, 4.363, 18.362], [3.811, 10.094, 20.048], [2.081, 0.896, 21.652], [0.122, 3.583, 18.364], [0.438, 2.807, 16.539], [5.957, 2.102, 17.96], [5.585, 3.617, 21.853], [9.378, 5.232, 17.814], [9.086, 3.621, 21.856], [5.641, 5.892, 19.449], [5.537, 4.904, 17.746], [3.834, 0.85, 23.607], [0.334, 6.102, 23.617], [3.836, 9.982, 22.136], [7.236, 2.391, 10.8], [7.335, 6.101, 23.612], [2.086, 3.621, 21.851], [8.364, 0.112, 17.833], [0.181, 5.108, 19.997], [3.163, 2.491, 16.277], [5.455, 0.788, 19.411], [0.337, 3.291, 23.666], [9.29, 8.927, 16.177], [5.584, 7.397, 23.243], [0.334, 9.984, 22.137], [7.57, 1.791, 16.837], [7.333, 3.291, 23.668], [5.524, 7.845, 16.611], [0.334, 8.545, 23.666], [9.082, 0.897, 21.656], [3.554, 1.911, 18.975], [3.904, 3.674, 17.879], [5.735, 9.728, 18.275], [8.778, 2.505, 18.471], [9.178, 0.829, 19.539], [8.925, 6.329, 19.531], [9.084, 7.397, 23.243], [9.086, 6.148, 21.658], [3.836, 6.101, 23.615], [5.584, 2.145, 23.242], [5.582, 0.896, 21.656], [0.334, 0.851, 23.609], [2.062, 0.609, 19.509], [7.333, 8.542, 23.667], [3.992, 4.627, 19.941], [5.582, 6.144, 21.659], [4.08, -0.012, 15.689], [9.085, 2.146, 23.242], [2.084, 7.398, 23.246], [7.917, 0.844, 13.108], [1.301, 7.503, 18.779], [0.335, 4.736, 22.143], [5.586, 8.867, 21.85], [3.836, 4.735, 22.141], [7.335, 0.85, 23.613], [0.539, 8.469, 17.256], [7.335, 4.733, 22.141], [2.083, 6.148, 21.662], [2.085, 2.146, 23.238], [7.336, 9.984, 22.139], [3.834, 3.292, 23.666], [5.497, 6.247, 15.578], [5.757, 4.618, 14.876], [3.406, 5.299, 16.525], [8.453, 6.572, 13.865], [7.326, 0.126, 20.131], [9.043, 10.014, 14.405], [6.929, 10.021, 15.798], [9.136, 1.263, 15.312], [7.441, 5.016, 20.045], [7.003, 7.391, 19.092], [6.078, 1.67, 15.007], [9.286, 8.339, 13.77], [1.698, 10.25, 17.626], [7.646, 6.439, 16.336], [5.001, 8.599, 19.668], [10.303, 9.714, 11.821], [1.994, 1.11, 15.703], [3.645, 6.918, 14.7], [4.286, 9.21, 17.094], [1.125, 2.102, 14.178], [5.534, 0.564, 10.318], [6.705, 2.499, 12.857]]}, "run_times": ["melt and quench of 2 cells with the learned potential PET-MAD, 64 runs (166 atoms): 2,204 to 5,526 s each on 4 vCPUs (AMD EPYC, Intel Xeon).", "r²SCAN relaxation, 127 runs (166 atoms): 460 to 5,782 s each on 16 vCPUs (AMD EPYC, Intel Xeon).", "HSE06 single point, 4 runs (166 atoms): 668 to 1,312 s each on 16 vCPUs (AMD EPYC, Intel Xeon)."]}